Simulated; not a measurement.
{"formula": "Zr2TiSn", "space_group": "P4/mmm", "property": "plasma frequency and Fermi velocity", "method": {"name": "r²SCAN", "program": "The DFT code and BoltzTraP2 26.3.1", "known_error": "In our tests on 28 metals, its plasma frequencies missed the measured ones by 13% in the median and were mostly too high, most of all in the magnets Fe and FeSn, at 1.7 and 2.6 times the measured."}, "notes": ["BoltzTraP2 interpolated the bands from 288 irreducible k-points. The sums over the Fermi surface are at 300 K, without spin–orbit coupling. The plasma frequency is Drude's, unscreened. All electrons are taken to have one mean free path λ, which isn't calculated. Correlations that make electrons heavier are left out.", "These are the figures of the magnetic order that is given, and can change much with that order.", "The remaining notes are on the crystal's structure and ground state.", "r²SCAN can give a metal moments that are too large, or that the real one lacks, and can choose the wrong order."], "values": {"plasma_frequency_eV": 3.13, "rms_fermi_velocity_1e5_m_per_s": 2.99, "resistivity_times_mean_free_path_1e-16_ohm_m2": 16.0, "lowest_plasma_frequency_eV": 2.3, "highest_plasma_frequency_eV": 3.47, "resistivity_times_mean_free_path_along_best_axis_1e-16_ohm_m2": 13.4, "resistivity_times_mean_free_path_along_worst_axis_1e-16_ohm_m2": 25.5}, "structure": {"cell": {"a": 4.505, "c": 4.197}, "sites": [["Zr", "2e", 0, 0.5, 0.5], ["Ti", "1a", 0, 0, 0], ["Sn", "1c", 0.5, 0.5, 0]], "relaxed_in": "r²SCAN", "starting_structure": "a calculated one from the Alexandria database"}, "ground_state": {"method": "r²SCAN", "program": "dft", "energy_above_hull_meV_per_atom": 68, "magnetic_order": "antiferromagnetic"}, "notes_on_the_results": {"notes": ["The plasma frequency is 3.47 eV in the ab plane and 2.30 along c, with a root mean square of 3.13. On their own k-mesh, these sums have 0.90 states per eV and atom at the Fermi level.", "The resistivity times λ is 13.4 × 10⁻¹⁶ Ω m² in the ab plane and 25.5 along c, with a harmonic mean of 16.0."]}, "run_times": {"this_property": ["r²SCAN single point with band energies, 5 runs (8 atoms, 1,568 k-points, spin-polarised): from 2.8 min (bands at 288 k-points) to 3.9 min (bands at 320 k-points) on 16 vCPUs (AMD EPYC), summing to 17 min.", "BoltzTraP2, band interpolation and Boltzmann transport, 3 runs (8 atoms, 12 bands): from 6 s (50 irreducible k-points) to 7 s (288 irreducible k-points) on 4 vCPUs (AMD EPYC), summing to 20 s.", "Together these used 4.5 vCPU-hours."]}}